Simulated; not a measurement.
{"series": "CHC(C)OH*, on the clean faces of conductors", "what_changes": "the face", "about": "These values are gathered from the members' own records, and the series may have further members that aren't given here. A pair of members is compared in the methods that have both. The methods disagree on it if two put it in opposite orders, each by more than any stated margin, and it's otherwise too close to tell if one is within that margin. Signs are counted likewise. A percentage is null where the mean size is within the margin. Agreement between methods doesn't show that they're right.", "quantities": [{"quantity": "the energy of 3 CH4(g) + H2O(g) → CHC(C)OH* + 6 H2(g), in eV", "methods_and_checks": ["Plane-wave PAW DFT. rev-vdW-DF2 made the structures and vibrations, from starts that learned potentials proposed, and r²SCAN+rVV10, optB88-vdW and RPBE are single points on those structures. optB88-vdW is close kin to rev-vdW-DF2, so their agreement shows little, and RPBE has no dispersion, so it binds large fragments too weakly. A star marks what is adsorbed. Each fragment is alone in its cell on a clean face, where a film that grows is crowded and rough. Energies are electronic, with no zero-point energy unless they say so. Against 9 binding energies of H, O and small molecules on Ru, Rh and Ir, derived from measurements, the mean absolute error was 0.33 eV (29% of the mean size) in rev-vdW-DF2, 0.49 (43%) in r²SCAN+rVV10, 0.33 (29%) in optB88-vdW and 0.29 (25%) in RPBE. In rev-vdW-DF2, all of them were too strong. RPBE's error is mostly that of NH₃ and two alkanes, which it binds too weakly or not at all. In rev-vdW-DF2, 7 differences between them of over 0.2 eV (0.61 on average) were 25% off, and 100% had the right sign. So rev-vdW-DF2 missed our pass mark (0.2 eV and 25%, with differences under 50% off and 85% right in sign). Trends between faces are barely tested. No measured case had a halogen, a precursor or a large ligand, or was on Mo or a compound."], "members": [{"member": "Cu(111)", "rev-vdW-DF2": 6.03, "r²SCAN+rVV10": 6.22, "optB88-vdW": 6.06, "RPBE": 7.27}, {"member": "Ir(100)", "rev-vdW-DF2": 2.98, "r²SCAN+rVV10": 3.25, "optB88-vdW": 3.04, "RPBE": 4.25}, {"member": "Ir(211)", "rev-vdW-DF2": 2.39, "r²SCAN+rVV10": 2.58, "optB88-vdW": 2.52, "RPBE": 3.75}, {"member": "Rh(211)", "rev-vdW-DF2": 2.72, "r²SCAN+rVV10": 2.96, "optB88-vdW": 2.81, "RPBE": 4.09}], "agreement": {"margin": 0.05, "all methods but RPBE": {"on_each_member's_sign": {"agree": 4, "disagree": 0}, "on_each_pair's_order": {"agree": 6, "disagree": 0}}, "all methods": {"on_each_member's_sign": {"agree": 4, "disagree": 0}, "on_each_pair's_order": {"agree": 6, "disagree": 0}}, "r²SCAN+rVV10 against rev-vdW-DF2": {"on_each_member's_sign": {"agree": 4, "disagree": 0}, "on_each_pair's_order": {"agree": 6, "disagree": 0}, "mean_difference": 0.222, "mean_absolute_difference_as_percent_of_the_mean_size": 6.3, "mean_absolute_difference_in_changes_between_members_as_percent_of_their_mean_size": 2.6}, "optB88-vdW against rev-vdW-DF2": {"on_each_member's_sign": {"agree": 4, "disagree": 0}, "on_each_pair's_order": {"agree": 6, "disagree": 0}, "mean_difference": 0.0775, "mean_absolute_difference_as_percent_of_the_mean_size": 2.2, "mean_absolute_difference_in_changes_between_members_as_percent_of_their_mean_size": 3.0}, "RPBE against rev-vdW-DF2": {"on_each_member's_sign": {"agree": 4, "disagree": 0}, "on_each_pair's_order": {"agree": 6, "disagree": 0}, "mean_difference": 1.31, "mean_absolute_difference_as_percent_of_the_mean_size": 37.1, "mean_absolute_difference_in_changes_between_members_as_percent_of_their_mean_size": 4.3}}}]}